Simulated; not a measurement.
{"property": "adsorption energy", "adsorbate": "SiHMe3", "adsorbate_name": "trimethylsilane", "adsorbate_formula": "C3H10Si", "surface": "bare amorphous InGaZnO₄", "series": ["Adsorption of trimethylsilyl compounds, Me3SiX, on bare amorphous InGaZnO₄, changing the group X", "Adsorption of the methylsilanes on bare amorphous InGaZnO₄, changing the number of methyl groups"], "definition": "The energy of the slab with one adsorbate, less those of the relaxed clean slab and the free adsorbate, so that a negative one means binding. It has no zero-point, thermal or spin–orbit term.", "method": "Plane-wave PAW DFT, with a dipole correction and Gaussian smearing of 0.01 eV, extrapolated to none. r²SCAN+rVV10 relaxed the slabs at a cutoff of 570 eV with the Γ point. rev-vdW-DF2, RPBE-D3, HSE06-D3 and ωB97M-V are self-consistent single points on those structures, at 510 eV (570 for ωB97M-V). D3 is the dftd3 library's, with zero damping for RPBE and Becke–Johnson damping for HSE06. The free adsorbate is in a box, at Γ, relaxed from a conformer that the learned potential OrbMol chose. The DFT code's cutoffs are the middle of a smooth edge, and its single points have its search for lower electronic states. The slab's runs have no spin, and that with the adsorbate was tested for a magnetic state.", "slab": "The slab was cut from a glass that the learned potential PET-MAD-S 1.6 quenched from the melt, and that r²SCAN+rVV10 relaxed to zero stress. Its lower part is held, and carries three split water molecules. That potential placed the water, and annealed the slab, and r²SCAN+rVV10 then chose among several forms. Its cell has 51 O, 12 Zn, 12 In, 12 Ga and 6 H, and one adsorbate on one side, which is 0.86 per nm².", "search": "The learned potential PET-MAD with D3 and another learned potential proposed poses from 240 starts and 48 further moves. DFT took a few steps in 13 trials, and went on to relax 5. The search was for the whole molecule, and didn't look for its reactions, whose products may lie much lower. Starts were put in contact, so a barrier may lie between the gas and a structure here.", "known_errors": "Against 25 measured energies of small molecules on bare MgO, TiO₂ and ZnO, r²SCAN+rVV10 passed our check. It missed them by 0.12 eV on average (20% of their mean), always binding too strongly, and changes between like cases by 0.08 eV (23%). The other methods' errors in the energies were 9% in rev-vdW-DF2, 17% in RPBE-D3, 24% in HSE06-D3 and 19% in ωB97M-V. None of those adsorbates had Si, so this case counts as unchecked. In 76 adsorptions of molecules on silicon and, less often, its oxide and nitride, mostly weak ones, the mean differences from our values corrected to CCSD(T) were 8% (0.05 eV) for r²SCAN+rVV10, 10% for rev-vdW-DF2, 12% for ωB97M-V, 15% for RPBE-D3 and 17% for HSE06-D3. In 70 random cases, two searches that were at least as thorough as this one differed by over 0.05 eV in five (by up to 1.2 eV, or about 50%), and in a sixth only one of them found a minimum with the molecule whole. So a lower structure is missed in a few per cent or more. In 25 cases, 1.3 to 2 times the area moved the energy by 0.02 eV on average (1%), and 0.19 at most. In 27 cases on nine crystalline faces, a slab half as thick again moved it by 0.01 eV on average (1%) and 0.08 at most, but on rutile TiO₂(110) the thickness moved it by up to 0.3 eV (12%). ", "notes": ["This is one patch of 1.2 nm² of one glass, whose sites differ from each other and from other patches'."], "doubts": ["Some of these results are doubtful; see the notes after them."], "adsorption_energy_eV": {"r²SCAN+rVV10": -1.1, "rev-vdW-DF2": -0.95, "RPBE-D3": -1.02, "HSE06-D3": -1.17, "ωB97M-V": -1.06}, "agreement": "The 5 functionals agree on the sign. They span 0.22 eV, or 20% of r²SCAN+rVV10's value.", "lower_product_from_another_start": {"about": "So in r²SCAN+rVV10 the whole adsorbate is at best metastable. The barrier to this wasn't calculated and may be high, and other products may lie lower.", "mesh": "This state may have a partly filled band, so it and the clean slab also had single points with a Γ-centred 3×3 mesh. Those raise its energy in r²SCAN+rVV10 by 0.82 eV (32% of the first value), and give the values here. A rise from filling a band belongs to this coverage, and would be smaller for a more dilute adsorbate.", "binding": "It is split into C3H9Si (bonded to the surface's O) and H (bonded to the surface's O). Within the adsorbate 1 Si–H bond opened. Within the slab 1 In–O bond opened and 1 Zn–O bond formed.", "energy_from_the_same_zero_eV": {"r²SCAN+rVV10": -1.76, "rev-vdW-DF2": -2.0, "RPBE-D3": -1.85, "HSE06-D3": null, "ωB97M-V": null}, "why_null": {"HSE06-D3": "It was run only on the first mesh, which is too coarse for this state.", "ωB97M-V": "This state may have a partly filled band, which a hybrid with full exchange at long range doesn't suit."}, "the_same_on_the_first_mesh_which_is_too_coarse_eV": {"r²SCAN+rVV10": -2.58, "rev-vdW-DF2": -2.84, "RPBE-D3": -2.67, "HSE06-D3": -2.34, "ωB97M-V": null}}, "log10_of_the_desorption_rate_per_s": {"about": "Only an estimate, which takes the binding energy for the barrier. Its prefactor of 1e16 per second is assumed, and could be off by two or three powers of ten. Each 0.1 eV of error in the energy is about another, and r²SCAN+rVV10 mostly binds too strongly, so the true rate is probably higher, and may lie outside the range. A reaction may come first.", "150 °C": {"r²SCAN+rVV10": 3, "range_over_the_functionals": [2, 5]}, "300 °C": {"r²SCAN+rVV10": 6, "range_over_the_functionals": [6, 8]}}, "in_r²SCAN+rVV10": {"geometry": {"about": "A bond here is a distance within 0.4 Å of the sum of two covalent radii, or 0.3 Å with H.", "binding": "1 of its H is bonded to 1 Zn of the surface.", "bonds_to_the_surface": {"adsorbate H (which had bonds to 1 Si) to surface Zn (which had bonds to 3 O)": {"ang": [1.74], "bond_index_ICOBI": [0.1]}}, "height_of_its_lowest_C_over_the_outermost_O_ang": 0.98, "its_most_changed_bonds_free_and_adsorbed_ang": {"Si–H": [[1.492, 1.559]], "Si–C": [[1.87, 1.855], [1.87, 1.855], [1.87, 1.858]]}, "largest_move_in_the_slab_but_for_H_ang": {"Zn": 0.25}, "shortest_distance_to_its_periodic_images_ang": 6.56}, "parts_of_the_energy_eV": {"straining_the_slab": 0.15, "straining_the_adsorbate": 0.15, "joining_the_two_in_those_shapes": -1.4}, "rVV10's_term_within_the_whole_eV": -0.3, "bader_charges_e": {"net_on_the_adsorbate's_atoms": 0.13, "at_its_closest_bonds_before_and_after": {"adsorbate H (which had bonds to 1 Si)": [-0.72, -0.67], "surface Zn (which had bonds to 3 O)": [1.28, 1.26]}}, "dipole_of_the_free_adsorbate_debye": 0.62, "shift_of_the_vacuum_level_on_adsorption_eV": -0.9, "other_relaxed_structures_on_the_first_mesh": [{"binding": "Its H is near enough to the surface's Ga for a long or partial bond.", "closest_bonds": ["adsorbate H (which had bonds to 1 Si) to surface Ga (which had bonds to 4 O), 1.98 Å"], "energy_from_the_same_zero_eV": -0.97}], "structure": {"about": "In Å, from the slab's nearest atom, with z along the outward normal.", "cell_ang": [[10.829, 0.0, 0.0], [0.318, 10.751, 0.0], [0.0, 0.0, 32.0]], "adsorbate": ["Si 0.05 0.19 2.98", "H 0.38 -0.50 1.62", "C 1.68 0.90 3.52", "H 2.49 0.17 3.46", "H 1.61 1.24 4.56", "H 1.92 1.78 2.91", "C -0.57 -1.24 3.98", "H 0.23 -1.97 4.15", "H -1.38 -1.75 3.46", "H -0.92 -0.90 4.96", "C -1.22 1.52 2.67", "H -2.03 1.20 2.02", "H -1.66 1.83 3.62", "H -0.73 2.39 2.23"], "nearest_atoms_of_the_slab": ["Zn 0.00 0.00 0.00", "O 2.26 3.73 1.69", "O -1.95 -2.98 1.34", "O 1.32 -1.27 -0.82", "O 0.32 1.84 -0.30", "O -1.87 -0.23 -0.44", "Ga -0.78 3.29 -0.64", "O -2.52 2.79 -0.72", "In 3.73 2.98 0.54", "O -0.21 4.84 0.19", "Zn 2.26 -2.81 0.13", "Ga -2.32 -1.97 -0.15", "O 1.07 -4.01 0.83", "Zn 3.33 -0.46 -0.66", "O 3.13 1.39 -0.63", "Ga -0.78 -4.05 0.44"]}}, "orbital_levels_from_the_vacuum_eV": {"about": "A thin slab's edges differ from a thick crystal's, and may be those of either face. An empty level within 1.2 eV of the vacuum is left out.", "r²SCAN+rVV10": {"clean_slab_over_the_whole_zone": {"highest_filled": -7.22, "lowest_empty": -5.28}, "free_adsorbate": {"highest_filled": -7.49}, "with_the_adsorbate_on_the_mesh": {"highest_filled": -6.45, "lowest_empty": -4.37, "shares_of_those_on_the_adsorbate": [0.0, 0.01]}}, "HSE06": {"clean_slab_over_the_whole_zone": {"highest_filled": -8.01, "lowest_empty": -4.99}, "free_adsorbate": {"highest_filled": -8.15}, "with_the_adsorbate_on_the_mesh": {"highest_filled": -7.29, "lowest_empty": -4.08, "shares_of_those_on_the_adsorbate": [0.0, 0.01]}}}, "notes_on_the_results": {"doubts": ["In the product from another start the highest filled level lies on the slab, and in HSE06 is 2.2 eV above that of the clean one, when both are counted from the vacuum on the slab's far side. That is close to the clean one's gap on the relaxations' mesh (3.0 eV), given that a transfer of charge also shifts the bands. So electrons have probably gone into the slab's conduction band. That energy may then depend more than usual on the coverage and the functional, and a self-trapped state, which could be lower, wasn't searched for."]}, "runs_below": "They are those on the slab with its adsorbate, and any that ran out of memory. The references' had like inputs, and are left out with their warnings. The first steps were stopped after six on purpose, which the DFT code can call a failure.", "run_times": ["relaxations with a learned potential, and not DFT (107 atoms): 40 s on one shared H100.", "search for poses with the learned potential PET-MAD-S 1.6.0 and D3 (107 atoms): 1,034 s on 16 vCPUs (AMD EPYC).", "r²SCAN+rVV10 first steps from several poses in the DFT code, 4 runs (107 atoms): 325 to 503 s each on 8 vCPUs (AMD EPYC, Intel Xeon).", "r²SCAN+rVV10 relaxation, 4 runs (107 atoms): 38 to 344 s each on 8 vCPUs (AMD EPYC, Intel Xeon).", "r²SCAN+rVV10 single point, 4 runs (107 atoms): 105 to 292 s each on 8 vCPUs (AMD EPYC, Intel Xeon).", "rev-vdW-DF2 and RPBE single points, 2 runs (107 atoms): 46 to 109 s each on 8 vCPUs (AMD EPYC, Intel Xeon).", "HSE06 single point, 2 runs (107 atoms): 554 to 833 s each on 8 vCPUs (Intel Xeon).", "run in the DFT code that needed more memory, 2 runs: 483 to 512 s each on 8 vCPUs (AMD EPYC).", "ωB97M-V single point, 2 runs (107 atoms): 548 to 1,053 s each on 16 vCPUs (AMD EPYC, Intel Xeon).", "r²SCAN+rVV10 single point (107 atoms): 88 s on 16 vCPUs (AMD EPYC).", "rev-vdW-DF2 single point (107 atoms): 147 s on 16 vCPUs (Intel Xeon).", "RPBE single point (107 atoms): 86 s on 16 vCPUs (Intel Xeon)."]}